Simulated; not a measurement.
{"formula": "Sr3Mn2O6", "space_group": "I4/mmm", "property": "refractive index and optical absorption", "method": {"name": "r²SCAN+U by independent particles, moved to HSE06's gap, without excitons, local fields, phonons or spin–orbit coupling", "program": "dft", "known_error": "We have no test on magnets, and in our tests on 54 other crystals with direct gaps over 1.2 eV, it missed the refractive index measured below the gap by 3% on average."}, "notes": ["The onsets share the error of HSE06's gap. In our tests on 44 magnetic insulators of 3d metals, HSE06 missed the measured gap, mostly an edge of absorption, by 0.7 eV on average, and was usually too wide.", "The remaining notes are on the crystal's structure and ground state.", "In our tests on oxides, the gap in r²SCAN with a U missed measured ones by 0.5 eV on average, and was about as often too wide as too narrow.", "r²SCAN+U can choose the wrong magnetic order, or give one to a crystal that really has none."], "caution": "Some of these results are doubtful; see the notes after them.", "values": {"refractive_index_at_long_wavelengths": 2.05, "electronic_permittivity": 4.19, "refractive_index_at_589_nm": 2.12, "refractive_index_at_589_nm_by_polarisation": {"across c": 2.16, "along c": 2.05}, "birefringence_at_long_wavelengths": 0.091, "birefringence_at_589_nm": 0.106, "abbe_number": null, "onset_of_direct_absorption_at_1_per_μm_eV": 2.92, "onset_above_band_gap_eV": 0.34, "onset_of_direct_absorption_at_10_per_μm_eV": 3.86, "direct_absorption_at_589_nm_per_μm": 0, "efficiency_of_an_ideal_solar_cell_0.5_μm_thick_by_direct_absorption_percent": 4.2}, "structure": {"cell": {"a": 3.807, "c": 20.427}, "sites": [["Sr", "2a", 0, 0, 0], ["Sr", "4e", 0, 0, 0.1843], ["Mn", "4e", 0, 0, 0.4029], ["O", "4e", 0, 0, 0.3045], ["O", "8g", 0, 0.5, 0.0839]], "relaxed_in": "r²SCAN+U (U = 1.7 eV on Mn)", "starting_structure": "a calculated one from the Alexandria database"}, "ground_state": {"method": "r²SCAN+U", "program": "dft", "energy_above_hull_meV_per_atom": 27, "magnetic_order": "antiferromagnetic"}, "notes_on_the_results": {"notes": ["Every transition is moved up by 1.41 eV, which makes the least direct gap 2.62 eV, as in HSE06. The band gap in HSE06 is 2.58 eV, and without phonons nothing is absorbed between the two.", "The transition across r²SCAN+U's least direct gap is forbidden or nearly so: its Kane energy 2|p|²/m is under 0.01 eV. The first transition at that point whose mean Kane energy is 1 eV or more lies 1.27 eV higher.", "Direct absorption that is under 1 per μm, but can still matter in a thick piece, begins at the least direct gap of 2.62 eV.", "Some polarisation reaches 1 per μm at 2.88 eV, and at 3.16 eV all of them do, a spread of 0.27 eV. By axis, it is first reached at 3.15 eV across c and 2.88 eV along c. In between, the strongest absorption falls back to 1.8 per μm, at 3.16 eV.", "Up to 10 eV, the mean ε₂, smoothed by 0.1 eV, has peaks of 2.8 at 4.7 eV, 6.4 at 6.8 eV and 2.8 at 8.1 eV.", "The mean index rises by 0.0678 from 656 to 486 nm, for an Abbe number of 16.6, which doesn't count, since the crystal absorbs at or near those wavelengths.", "Sunlight (AM1.5G) offers 5.2 mA/cm² above the band gap of 2.58 eV, of which a film 500 nm thick on a mirror, with no reflection at its front, absorbs 2.0. With only the radiative loss of a perfect absorber with that gap, a film's efficiency would be 4.2%. That is as uncertain as the absorption near the edge.", "The shift exceeds the gap that it corrects, so the strength of the absorption near the edge is uncertain. Where that absorption is strong, the index is uncertain too, even at long wavelengths. In a magnet one shift for all transitions is crude, and those within an ion's own shell, which colour many such crystals, are missing.", "The order of its spins splits polarisations that the given structure makes alike, so the spread of the onsets is unsure, and the birefringence may owe something to that order.", "The remaining notes are on the crystal's structure and ground state.", "Another structure of this formula, one built by analogy with a form of Sr₃Co₂O₆, in space group R-3c, lies 23 meV per atom below the crystal.", "In rougher runs, whose k-points may differ, another magnetic order lies only 1.7 meV per Mn above the one that is given, and has a gap in r²SCAN+U that is about 0.8 eV narrower."]}, "run_times": {"this_property": ["HSE06 single point with band energies (22 atoms, 20 k-points, bands at 5 k-points, spin-polarised): 46 s on 16 vCPUs (AMD EPYC).", "r²SCAN+U single point with independent-particle optics (22 atoms, 128 k-points, 32-point k-mesh for the optics, 211 bands, k·p interpolation between the k-points, spin-polarised): 83 s on 16 vCPUs (AMD EPYC).", "r²SCAN+U single point with independent-particle optics (22 atoms, 128 k-points, 1 k-point for the optics, 79 empty bands, spin-polarised): 30 s on 16 vCPUs (AMD EPYC).", "Together these used 42 vCPU-minutes."]}}